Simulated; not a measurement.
{"material": "amorphous Hf₅₃Ba₃₅Zr₁₂ oxide", "nominal_atomic_percent": {"Ba": 13.21, "Hf": 20.0, "O": 62.26, "Zr": 4.53}, "how_its_cells_were_made": "The learned potential PET-MAD-S 1.6 cooled 6 melts of about 100 atoms (starting temperature 4200 to 4500 K) at 92 to 99 K/ps, with its pressure corrected to DFT's, to 45% of their starting temperature, and then to 300 K in a few ps. VASP, in r²SCAN+rVV10 without spin, then relaxed each glass's atoms and volume at 0 K. Springs kept the hot anions from pairing. So fast a quench leaves more disorder than a real glass has, and the composition may really crystallise or unmix.", "cell": "Number 2 of 6. One cell's values scatter about the glass's.", "atoms_in_the_cell": {"Ba": 13, "Hf": 20, "O": 61, "Zr": 4}, "structure": {"method": "A learned potential's quench, last relaxed in r²SCAN+rVV10 by our DFT code.", "cubic_cell_side_angstrom": 11.543, "positions_angstrom": {"Ba": [[7.48, 0.29, 2.77], [4.88, 3.74, 8.34], [6.57, 5.65, 0.3], [9.58, 0.81, 7.83], [4.83, 9.17, 5.32], [4.31, 1.47, 4.98], [3.63, 7.91, 9.53], [2.74, 1.17, 0.34], [8.1, 9.36, 10.39], [10.78, 6.36, 0.21], [1.25, 3.79, 2.83], [9.13, 9.38, 5.86], [11.51, 6.26, 8.2]], "Hf": [[0.31, 2.77, 9.89], [8.08, 3.44, 5.88], [0.95, 11.27, 4.88], [6.45, 1.22, 10.88], [5.38, 9.29, 1.33], [5.98, 10.91, 8.19], [2.36, 6.08, 5.73], [1.12, 9.38, 7.42], [9.75, 2.41, 0.85], [1.48, 3.17, 6.54], [0.45, 10.34, 10.14], [4.89, 3.28, 2.2], [2.37, 9.97, 2.4], [3.83, 6.58, 2.68], [0.17, 7.53, 3.94], [10.9, 10.52, 1.69], [8.76, 3.86, 9.84], [7.91, 6.09, 7.66], [2.94, 0.43, 8.33], [2.91, 4.93, 11.09]], "O": [[1.58, 6.24, 10.85], [7.94, 1.54, 0.6], [2.38, 7.8, 7.0], [0.58, 8.47, 9.35], [0.88, 11.43, 2.8], [8.12, 5.39, 5.36], [8.48, 1.64, 5.17], [5.4, 5.23, 3.02], [4.19, 6.62, 4.89], [7.18, 8.12, 0.92], [0.73, 1.9, 4.93], [9.29, 9.58, 2.45], [0.06, 2.7, 7.84], [3.34, 2.28, 2.7], [11.18, 5.9, 2.69], [9.69, 7.44, 4.11], [2.48, 4.14, 5.02], [2.01, 6.58, 3.57], [9.88, 3.38, 2.67], [2.99, 2.17, 7.23], [3.31, 4.86, 1.52], [8.02, 5.84, 9.63], [3.78, 8.6, 2.93], [1.14, 0.76, 9.69], [10.8, 4.53, 9.83], [6.85, 7.53, 4.49], [0.54, 8.84, 2.43], [6.38, 9.57, 3.0], [1.63, 11.28, 6.77], [0.46, 9.23, 5.36], [5.13, 2.53, 0.39], [2.87, 10.79, 4.21], [6.08, 2.31, 3.33], [2.07, 4.93, 7.4], [6.96, 2.95, 9.82], [7.07, 10.66, 6.6], [3.82, 10.58, 1.22], [4.31, 11.21, 7.06], [10.04, 3.72, 5.13], [0.38, 6.34, 5.57], [2.36, 10.13, 8.95], [8.22, 6.03, 2.4], [4.46, 5.48, 10.1], [8.93, 4.2, 0.25], [10.96, 10.35, 8.16], [10.48, 11.5, 4.95], [9.16, 7.51, 7.55], [0.21, 2.63, 0.45], [6.1, 3.74, 5.85], [8.54, 4.04, 7.71], [4.62, 0.79, 9.49], [4.54, 7.39, 0.89], [6.05, 6.29, 7.06], [2.28, 3.31, 10.15], [1.25, 10.36, 0.46], [10.06, 0.83, 2.25], [10.31, 10.43, 11.29], [9.85, 2.11, 10.17], [5.85, 9.17, 8.98], [6.29, 10.83, 0.28], [7.41, 0.2, 9.35]], "Zr": [[6.04, 5.77, 5.02], [10.26, 1.85, 4.2], [7.95, 8.06, 2.83], [9.55, 5.29, 3.66]]}}, "density": {"method": "The volume that VASP's r²SCAN+rVV10 gave after the learned potential's quench.", "known_error": "It was 4% from the measured density (root mean square) in 45 oxide glasses and dense films.", "g_per_cm3": 7.23}, "thermal_conductivity": {"method": "Calculated by the harmonic theory of Allen and Feldman, in r²SCAN+rVV10 without spin, by our plane-wave PAW DFT code. That relaxed the cell's atoms again at its volume, to 0.003 eV/Å, and found its force constants by perturbation theory, at 500 eV and Γ. They were interpolated to 4×4×4 wavevectors, with the long-ranged forces of the Born charges. A mode's diffusivity sums its couplings to the others by the heat flux, and we gave that sum's delta function a Gaussian's standard deviation of 0.96 meV, which is four spacings of the lower half of the modes. The modes have Bose–Einstein statistics, and the structure is frozen at every temperature. Anharmonicity, the long free paths of sound waves, any electrons' heat and a film's interfaces are left out.", "known_error": "It usually reads low, and it failed its check on films. For about 55 bulk oxide glasses at room temperature, it gave a median 0.8 of the measured value, and 0.65 to 1.1 for eight in ten. About a quarter of those were measured as diffusivities, which we multiplied by our own heat capacities. For 19 oxide and nitride films the median was 0.8 too, but that range was 0.5 to 1.6, and it predicted the changes between one laboratory's films no better than assuming none. In–Zn and In–Ga–Zn oxides read 0.45 to 0.75, and no oxide of Hf or Zr could be checked. Other temperatures are nearly unchecked, and the cold values can be much lower still, as Si₃N₄'s was at 100 K.", "at_300_k_w_per_m_k": 0.614, "along_x_y_and_z_at_300_k_w_per_m_k": [0.598, 0.626, 0.618], "by_temperature_w_per_m_k": {"100 K": 0.337, "150 K": 0.443, "200 K": 0.52, "250 K": 0.575, "300 K": 0.614, "400 K": 0.661, "500 K": 0.687, "600 K": 0.702}}, "dielectric_response": {"method": "Perturbation theory in r²SCAN+rVV10 by our DFT code, on a shifted 2×2×2 mesh, with the ions' part from the harmonic modes at Γ. One soft mode can dominate that part in a cell.", "known_error": "These weren't themselves checked against measurements. In 356 oxide cells both constants were a median 2% above those of a method in VASP, whose static constant erred by about 25% against measured oxides. That one was 1.6 to 1.8 times too high for five of nine films with much La or Zr, and only 0.4 to 0.6 of the four highest measured constants, those of Nb₂O₅, SrTa₂O₆, LaLuO₃ and a bismuth borate.", "electronic_dielectric_constant": 3.86, "static_dielectric_constant": 17.0, "mean_born_charges_e": {"Ba": 2.78, "Hf": 4.54, "O": -2.4, "Zr": 4.8}}, "run_times": ["r²SCAN+rVV10 relaxation, perturbation theory with a field and Allen–Feldman sums in our DFT code (98 atoms): 909 s on 16 vCPUs (AMD EPYC)."]}